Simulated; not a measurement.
{"formula": "CsRbCo2Cl8", "space_group": "P-1", "property": "relaxed structure and formation energy", "method": {"name": "r²SCAN+U+rVV10 (U = 2.3 eV on Co)", "program": "dft", "known_error": "On oxides and halides with a U in our tests, it missed measured formation enthalpies by 0.03 eV per atom and volumes by 2% on average. Its competing phases and elements may have used any of our builds. Put on one zero, their energies agreed within 0.13 meV per atom in nine of ten, but about one magnetic run in fifty ended in another state."}, "notes": ["A learned potential took the relaxation's first steps, and DFT finished it. No distortion of lower symmetry was looked for, except any that an order of spins or orbitals brings, so the crystal may be unstable against one.", "The hull is built from a list of measured and predicted phases of these elements, in the same method. Most of those were relaxed by a learned potential and then loosely by DFT, which in a few left the potential's cell as it was.", "The energies of the metals with a U, and of O₂, F₂ and Cl₂, each have a shift that is fitted to measured formation enthalpies.", "A label such as Cl1 counts that element's sites, in the structure's order.", "The formation energy is relative to bcc Cs, bcc Rb, Co's fitted energy and Cl₂'s fitted energy.", "Our list of phases has no other structure of this formula, so none was compared.", "Its gap is called direct or indirect in the zone of the magnetic cell, which is twice as large as the crystal's primitive cell and folds its bands.", "In our tests on five chlorides and bromides, the gap in r²SCAN with a U was up to 1.5 eV too narrow.", "r²SCAN+U+rVV10 can choose the wrong magnetic order, or give one to a crystal that really has none.", "With a U, an order of the d orbitals can distort a crystal far more than it really does."], "caution": "Some of these results are doubtful; see the notes after them.", "values": {"formation_energy_eV_per_atom": -1.261, "energy_above_hull_meV_per_atom": 82, "band_gap_eV": 1.52, "gap_is_direct": true, "least_direct_gap_eV": 1.52, "density_g_per_cm3": 2.81, "volume_Å3_per_atom": 30.52, "magnetic_order": "antiferromagnetic", "kind_of_order_is_decided_in_this_method": true, "net_moment_μB_per_formula_unit": 0.0, "dimensions_of_bonding": 3, "is_polar": false, "nearest_neighbours_Å": {"Co–Cl": 2.17, "Rb–Cl": 3.28, "Cs–Cl": 3.49}, "neighbours": {"Cs": "12 Cl at 3.49 to 3.94 Å [CsCl₁₂ cuboctahedron]", "Rb": "6 Cl (2 at 3.28, 2 at 3.29 and 2 at 3.32 Å) [RbCl₆ octahedron, angles 83 to 97°]", "Co": "4 Cl (1 at 2.17 and 3 at 2.18 Å) [CoCl₄ tetrahedron, angles 105 to 113°]", "Cl1, Cl2 and Cl4": "1 Co at 2.18 Å, 1 Rb at 3.28 to 3.32 Å and 1 Cs at 3.49 to 3.53 Å", "Cl3": "1 Co at 2.17 Å and 3 Cs (1 at 3.86, 1 at 3.91 and 1 at 3.94 Å)"}, "lowest_mixture_of_other_formulas": [{"formula": "CsCoCl3", "space_group": "P6_3/mmc", "share_of_atoms": 0.417, "formation_energy_eV_per_atom": -1.615, "structure_is_from": "the Materials Project"}, {"formula": "RbCl3", "space_group": "Pnma", "share_of_atoms": 0.333, "formation_energy_eV_per_atom": -1.216, "structure_is_by_analogy": true}, {"formula": "CoCl2", "space_group": "R-3m", "share_of_atoms": 0.25, "formation_energy_eV_per_atom": -1.06, "structure_is_from": "the Materials Project"}], "energy_above_that_mixture_meV_per_atom": 82}, "structure": {"cell": {"a": 6.659, "b": 6.789, "c": 9.987, "alpha": 71.22, "beta": 70.89, "gamma": 61.11}, "sites": [["Cs", "1a", 0, 0, 0], ["Rb", "1h", 0.5, 0.5, 0.5], ["Co", "2i", 0.2651, 0.2552, 0.2257], ["Cl", "2i", 0.0163, 0.439, 0.6962], ["Cl", "2i", 0.1656, 0.9694, 0.3101], ["Cl", "2i", 0.3326, 0.34, 0.9908], ["Cl", "2i", 0.427, 0.8544, 0.6892]], "relaxed_in": "r²SCAN+U+rVV10 (U = 2.3 eV on Co)", "before_relaxation": {"source": "a calculated one from the Alexandria database", "space_group": "R-3", "cell": {"a": 6.963, "c": 30.023}, "sites": [["Cs", "3a", 0, 0, 0], ["Rb", "3b", 0, 0, 0.5], ["Co", "6c", 0, 0, 0.2563], ["Cl", "6c", 0, 0, 0.3288], ["Cl", "18f", 0.011, 0.4068, 0.4344]]}}, "notes_on_the_results": {"notes": ["The crystal's relaxation began in space group R-3 with 12 atoms in the primitive cell, and didn't keep that symmetry.", "Occupations of the d shells' natural orbitals, out of 1 for each spin, with U = 2.3 eV on Co: Co, majority 1.00 × 5 and minority 1.00, 0.37, 0.35, 0.21, 0.19.", "The electrons with a U may settle in several states, and this is the lowest that a search found in this cell. The orbitals with a U have less symmetry than the starting structure, and the atoms were free to follow."]}, "run_times": {"relaxation_and_ground_state": ["The learned potential PET-OMat, first guess at the structure, which DFT may not use (12 atoms): 11 s on 4 vCPUs (AMD EPYC).", "r²SCAN+U+rVV10 single point (12 atoms, 25 k-points, spin-polarised): 3.0 min on 4 vCPUs (Intel Xeon).", "r²SCAN+U+rVV10 search for the lowest filling of the orbitals, 2 runs (12 atoms, spin-polarised, light settings): 4.9 min (12 k-points) and 5.1 min (16 k-points) on 4 vCPUs (Intel Xeon).", "r²SCAN+U+rVV10 search for the lowest filling of the orbitals (24 atoms, 6 k-points, spin-polarised, light settings): 27 s on 16 vCPUs (Intel Xeon).", "r²SCAN+U+rVV10 single point, 4 runs (12 atoms): from 14 s (32 k-points, light settings) to 59 s (25 k-points, spin-polarised) on 4 vCPUs (Intel Xeon), summing to 2.5 min.", "r²SCAN+U+rVV10 single point, 30 runs (spin-polarised): from 9 s (12 atoms, 32 k-points, light settings) to 46 s (24 atoms, 54 k-points, light settings) on 16 vCPUs, summing to 8.7 min.", "r²SCAN+U+rVV10 relaxation, 3 runs (12 atoms, spin-polarised): from 13 s (32 k-points, 2 steps) to 25 s (25 k-points, 7 steps) on 16 vCPUs (Intel Xeon), summing to 61 s.", "r²SCAN+U+rVV10 single point with band energies, 2 runs (24 atoms, 54 k-points, spin-polarised): 74 s (bands at 69 k-points) and 76 s (bands at 24 k-points) on 16 vCPUs (Intel Xeon).", "Together these used 4.4 vCPU-hours."]}}